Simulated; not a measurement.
{"formula": "CsKAuP", "space_group": "P2_1/m", "property": "Bader charges", "method": {"name": "r²SCAN+rVV10, with Bader's analysis of the density", "program": "our DFT code", "known_error": "In our tests on over 100 crystals, our DFT code's and VASP's mean charges of an element differed by 0.01 e in the median, and by about 0.3 e at most, in perchlorates, where our DFT code's match a calculation with all the electrons."}, "notes": ["A Bader charge is not an oxidation state: in a salt it's usually smaller, and in an alloy it also counts how the atoms share the space.", "Our own script averages the atoms' charges, and gives any maximum of the density on a bond between two like atoms of a non-metal or metalloid to those atoms.", "The values leave out spin–orbit coupling."], "caution": "The crystal's structure or ground state is in some doubt; see the notes after the results.", "values": {"mean_charges_e": {"Cs": 0.71, "K": 0.77, "Au": -0.49, "P": -0.98}, "mean_basin_volumes_Å3": {"Cs": 35.9, "K": 22.4, "Au": 29.6, "P": 34.9}}, "structure": {"cell": {"a": 6.178, "b": 6.268, "c": 6.696, "beta": 108.69}, "sites": [["Cs", "2e", 0.4474, 0.25, 0.8268], ["K", "2e", 0.8031, 0.25, 0.5079], ["Au", "2a", 0, 0, 0], ["P", "2e", 0.2044, 0.25, 0.2654]], "relaxed_in": "r²SCAN+rVV10", "starting_structure": "a calculated one from the Open Quantum Materials Database"}, "ground_state": {"method": "r²SCAN+rVV10", "program": "our DFT code", "energy_above_hull_meV_per_atom": 14, "magnetic_order": "none"}, "notes_on_the_results": {"notes": ["The remaining notes are on the crystal's structure and ground state.", "At its size, the gap in r²SCAN+rVV10 is typically 20 to 40% too narrow, by our tests, and can be under half the real one."]}, "run_times": {"this_property": ["Our DFT code, r²SCAN+rVV10 single point with Bader charges (8 atoms, 150 k-points): 27 s on 4 vCPUs (Intel Xeon)."]}}